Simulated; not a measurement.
{"formula": "Y2Si(PO4)2(P2O7)", "space_group": "P2_12_12", "property": "electronic permittivity and Born charges", "method": {"name": "HSE06 perturbation theory, with the ions held, on the structure from r²SCAN", "program": "dft", "known_error": "In our tests of HSE06 on 19 crystals without moments, the electronic permittivity was typically 2% from the measured one, and at worst 35% too low."}, "notes": ["Those differ slightly, which adds to the error of any difference between the runs, and can by itself fail a check.", "The indices and the reflectance, at normal incidence, hold well below the gap and above the vibrations, and the polarisability is by Clausius and Mossotti's relation. A single permittivity is a mean over directions, and the single index and the reflectance follow from the mean electronic permittivity. The principal indices are listed lowest first, and the birefringence is their spread.", "Tensors have x along a and y in the plane of a and b, and a Born tensor is that of the atom at its site's listed position, with a row for each direction of the field. An element's sites are numbered in the structure's order.", "The structure's stability wasn't tested in HSE06.", "The remaining notes are on the crystal's structure and ground state.", "The gap in r²SCAN is typically 20 to 30% too narrow, by our tests."], "caution": "Some of these results are doubtful; see the notes after them.", "values": {"electronic_permittivity": 2.45, "refractive_index": 1.56, "principal_refractive_indices": [1.552, 1.566, 1.575], "birefringence": 0.023, "reflectance_below_the_gap": 0.048, "electronic_polarisability_Å3_per_formula_unit": 24.3, "electronic_permittivity_tensor": [[2.41, 0, 0], [0, 2.45, 0], [0, 0, 2.48]], "born_charges_e": [{"site": "Y", "mean": 3.9, "tensor": [[3.79, 0.15, 0.06], [0.12, 3.57, 0.23], [0.09, -0.32, 4.34]]}, {"site": "Si", "mean": 3.5, "tensor": [[3.55, -0.33, 0], [-0.03, 4.24, 0], [0, 0, 2.7]]}, {"site": "P1", "mean": 3.59, "tensor": [[3.34, 0.2, 0.05], [0.17, 3.76, -0.05], [0.06, 0.55, 3.68]]}, {"site": "P2", "mean": 3.83, "tensor": [[3.78, -0.16, 0.11], [-0.14, 4.15, -0.33], [-0.48, 0.06, 3.57]]}, {"site": "O1", "mean": -1.87, "tensor": [[-1.97, 1.42, 0], [1.34, -2.69, 0], [0, 0, -0.95]]}, {"site": "O2", "mean": -1.73, "tensor": [[-1.04, -0.27, -0.11], [-0.37, -3.02, -0.38], [-0.13, -0.42, -1.12]]}, {"site": "O3", "mean": -1.81, "tensor": [[-2.43, 0.24, -0.36], [0.15, -1.31, 0.48], [-0.29, 0.52, -1.69]]}, {"site": "O4", "mean": -1.72, "tensor": [[-1.04, -0.09, 0.03], [-0.06, -1.56, 0.73], [0, 0.68, -2.56]]}, {"site": "O5", "mean": -1.66, "tensor": [[-1.01, -0.06, 0.14], [-0.06, -1.74, 0.83], [0.19, 0.86, -2.24]]}, {"site": "O6", "mean": -1.72, "tensor": [[-1.11, -0.11, -0.1], [-0.1, -1.93, -0.99], [-0.04, -0.86, -2.14]]}, {"site": "O7", "mean": -1.74, "tensor": [[-2.58, 0.79, 0.58], [0.7, -1.5, -0.25], [0.52, -0.19, -1.13]]}, {"site": "O8", "mean": -1.77, "tensor": [[-2.51, 0.3, -0.44], [0.2, -1.22, 0.39], [-0.36, 0.42, -1.59]]}]}, "structure": {"cell": {"a": 7.008, "b": 16.356, "c": 5.461}, "sites": [["Y", "4c", 0.0938, 0.2837, 0.1324], ["Si", "2a", 0, 0, 0.5374], ["P", "4c", 0.088, 0.1692, 0.686], ["P", "4c", 0.1349, 0.4273, 0.6507], ["O", "2b", 0, 0.5, 0.5707], ["O", "4c", 0.0717, 0.0726, 0.7176], ["O", "4c", 0.0773, 0.7922, 0.8308], ["O", "4c", 0.0871, 0.1856, 0.4153], ["O", "4c", 0.093, 0.3981, 0.9033], ["O", "4c", 0.1226, 0.3656, 0.4512], ["O", "4c", 0.1645, 0.97, 0.3504], ["O", "4c", 0.2354, 0.6986, 0.1749]], "relaxed_in": "r²SCAN", "starting_structure": "a calculated one from the Materials Project"}, "ground_state": {"method": "r²SCAN", "program": "dft", "energy_above_hull_meV_per_atom": 11, "magnetic_order": "none"}, "notes_on_the_results": {"notes": ["The field's k-mesh was a little too coarse. So HSE06's response is corrected by two thirds of the change that r²SCAN shows from that mesh to a converged one, since HSE06's electronic permittivity changed by about that share in our tests. Uncorrected, the mean electronic permittivity is 2.44."]}, "run_times": {"this_property": ["HSE06 single point (44 atoms, 6 k-points): 33 s on 16 vCPUs (AMD EPYC).", "HSE06 DFPT permittivity and Born charges with their ground state (44 atoms, 6 k-points): 16 min on 32 vCPUs (AMD EPYC).", "r²SCAN DFPT permittivity and Born charges with their ground state (44 atoms, 6 k-points): 99 s on 16 vCPUs (AMD EPYC).", "r²SCAN DFPT permittivity and Born charges with their ground state (44 atoms, 18 k-points, further k-points of its own for the field's response): 45 s on 16 vCPUs (AMD EPYC).", "Together these used 9.1 vCPU-hours."]}}